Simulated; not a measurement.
{"formula": "SrMg4Rh2", "space_group": "P4_2/mnm", "property": "plasma frequency and Fermi velocity", "method": {"name": "r²SCAN", "program": "The DFT code and BoltzTraP2 26.3.1", "known_error": "In our tests on 28 metals, its plasma frequencies missed the measured ones by 13% in the median and were mostly too high, most of all in the magnets Fe and FeSn, at 1.7 and 2.6 times the measured."}, "notes": ["BoltzTraP2 interpolated the bands from 195 irreducible k-points. The sums over the Fermi surface are at 300 K, without spin–orbit coupling. The plasma frequency is Drude's, unscreened. All electrons are taken to have one mean free path λ, which isn't calculated. Correlations that make electrons heavier are left out."], "structure": {"cell": {"a": 8.254, "c": 4.296}, "sites": [["Sr", "2a", 0, 0, 0], ["Mg", "8i", 0.1667, 0.5873, 0], ["Rh", "4f", 0.2731, 0.2731, 0]], "relaxed_in": "r²SCAN", "starting_structure": "a calculated one from the Alexandria database"}, "values": {"plasma_frequency_eV": 4.28, "rms_fermi_velocity_1e5_m_per_s": 6.12, "resistivity_times_mean_free_path_1e-16_ohm_m2": 17.8, "lowest_plasma_frequency_eV": 4.05, "highest_plasma_frequency_eV": 4.39, "resistivity_times_mean_free_path_along_best_axis_1e-16_ohm_m2": 17.7, "resistivity_times_mean_free_path_along_worst_axis_1e-16_ohm_m2": 18.0}, "ground_state": {"method": "r²SCAN", "program": "dft", "energy_above_hull_meV_per_atom": 56, "magnetic_order": "none"}, "notes_on_the_results": {"notes": ["The plasma frequency is 4.39 eV in the ab plane and 4.05 along c, with a root mean square of 4.28. On their own k-mesh, these sums have 0.39 states per eV and atom at the Fermi level.", "The resistivity times λ is 17.7 × 10⁻¹⁶ Ω m² in the ab plane and 18.0 along c, with a harmonic mean of 17.8."]}, "run_times": {"this_property": ["r²SCAN single point with band energies, 5 runs (14 atoms, 160 k-points): from 9 s (bands at 40 k-points) to 20 s (bands at 320 k-points) on 16 vCPUs (AMD EPYC), summing to 73 s.", "BoltzTraP2, band interpolation and Boltzmann transport, 3 runs (14 atoms, 9 bands): from 9 s (90 irreducible k-points) to 10 s (195 irreducible k-points) on 4 vCPUs (AMD EPYC), summing to 29 s.", "Together these used 21 vCPU-minutes."]}}